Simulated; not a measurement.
{"formula": "La2O3", "space_group": "Ia-3", "property": "a dopant's or impurity's charge states, levels and formation energy", "of": {"defect": "Sb on La's site", "site": ["La", "8a", 0, 0, 0]}, "series": ["Guests on La's site in La2O3 (Ia-3)", "Sb on La's site in different crystals"], "results": {"r²SCAN": {"method": {"name": "r²SCAN supercell at one k-point, searched from several starting structures in PBEsol, with more supplied afterwards, corrected for its size, and set against HSE06's band edges, with the energies of the states that are stable or nearly so from a larger supercell of 160 atoms", "program": "VASP 6.6.1 for the supercells and the alignment of the band edges, and our DFT code for the host's permittivities, gap in HSE06 and competing phases, with our own scripts for the search, the relaxations and the size correction", "known_error": "As it's run here, against 16 measured levels of s and p elements on a site (12 in Si or Ge), this method was 0.09 eV off on average, or 7% of the gap (34% at worst), where guessing mid-gap is 31% off. That passed our mark. It gave no value for 2 more. The tests of the method as it's run here weren't blind: the calculation, and our rules for which values count, were refined after results on those cases had been seen, though nothing was fitted to them. Formation energies were checked only for 8 interstitial 3d metals in Si, and were 0.43 eV (16%) from measured ones on average, and mostly too low.", "formation_energies": "They are VASP's, all lowered by 0.04 eV, which is our DFT code's difference from it on single points at a charge of +2, each with its own elements. That is because VASP's PAW files here are lighter. At a charge of −6 the shifted energy still lies about 0.15 eV above our DFT code's."}, "values": {"host_band_gap_in_HSE06_eV": 4.92, "stable_charges": [2, 0, -5, -6], "further_charges_may_be_stable": true, "transition_levels": [{"charges": "+2/0", "above_valence_band_eV": 2.74, "below_conduction_band_eV": 2.18}, {"charges": "0/-5", "above_valence_band_eV": 3.69, "below_conduction_band_eV": 1.23}, {"charges": "-5/-6", "above_valence_band_eV": 4.1, "below_conduction_band_eV": 0.83}], "formation_energy_with_fermi_level_at_valence_band_top_eV": {"+2": -4.02, "+1": -0.58, "0": 1.47, "-1": 5.66, "-2": 9.24, "-3": 13.19, "-4": 16.33, "-5": 19.94, "-6": 24.04}, "formation_energy_with_fermi_level_in_mid_gap_eV": 0.9, "growth_for_these_energies": {"favours_the_defect": "most", "chemical_potentials_from_elements_at_0_K_eV": {"Sb": 0.0, "La": -4.89}, "in_equilibrium_with": ["elemental Sb", "solid La₃SbO₇ from the Materials Project"]}, "unpaired_electrons": {"+2": 0, "0": 0, "-5": 1, "-6": 0}, "capture_of_a_carrier": {"charge_before": -5, "captures": "hole", "zero_phonon_line_eV": 3.61, "relaxation_energy_eV": 1.47, "mean_phonon_energy_meV": 21, "huang_rhys_factor": 70.6, "classical_barrier_to_nonradiative_capture_eV": 0.78, "emission_peak_if_radiative_eV": 2.14, "emission_width_at_300_K_eV": 0.67}}, "bader_charges": {"method": "Bader's partition of r²SCAN's density in our DFT code, on VASP's structures and spins, in units of e. They are usually much smaller than formal charges.", "by_the_cell's_charge": {"+2": {"guest": 2.96, "atom_that_it_replaces": 2.11, "nearest_neighbours": [{"element": "O", "count": 6, "mean_charge": -1.36, "in_the_perfect_crystal": -1.4}]}, "0": {"guest": 1.86, "atom_that_it_replaces": 2.11, "nearest_neighbours": [{"element": "O", "count": 3, "mean_charge": -1.37, "in_the_perfect_crystal": -1.4}]}, "−5": {"guest": -1.25, "atom_that_it_replaces": 2.11, "nearest_neighbours": [{"element": "La", "count": 6, "mean_charge": 2.02, "in_the_perfect_crystal": 2.1}, {"element": "O", "count": 7, "mean_charge": -1.39, "in_the_perfect_crystal": -1.4}]}, "−6": {"guest": -1.79, "atom_that_it_replaces": 2.11, "nearest_neighbours": [{"element": "La", "count": 5, "mean_charge": 2.0, "in_the_perfect_crystal": 2.1}, {"element": "O", "count": 6, "mean_charge": -1.39, "in_the_perfect_crystal": -1.4}]}}}, "second_code": {"method": "Our DFT code repeated the stable states in r²SCAN as single points on VASP's structures and spins, with its own PAW files and its own energies of the elements. It then searched each for a lower electronic state, with the spin free and the atoms held. The structures, the band edges, any change in a larger supercell and any hydrogen-like estimate are taken from the first calculation, so those aren't checked.", "levels_above_valence_band": {"(+2/0)": {"VASP_eV": 2.74, "dft_eV": 2.76, "difference_as_percent_of_the_gap": 0.3}, "(0/−5)": {"VASP_eV": 3.69, "dft_eV": 3.67, "difference_as_percent_of_the_gap": -0.6}, "(−5/−6)": {"VASP_eV": 4.1, "dft_eV": 4.06, "difference_as_percent_of_the_gap": -0.8}}, "formation_energy_from_the_elements_in_mid_gap": {"VASP_eV": 5.84, "dft_eV": 5.8, "difference_as_percent": -0.8}, "search_by_charge": {"+2": "It found no state more than 0.05 eV lower.", "0": "It found no state more than 0.05 eV lower.", "−5": "It found no state more than 0.05 eV lower.", "−6": "It found no state more than 0.05 eV lower."}}, "g0w0": {"method": "Our DFT code ran G₀W₀ from r²SCAN, without spin–orbit coupling, on the host's own cell, with a k-mesh of 2×2×2, and on the defect's closed shells, with the supercell's 80 sites and one k-point. A closed shell's quasiparticle gives the level with the atoms held, and our own code corrects that for the cell's size, taking its charge as a point. VASP's energy of the relaxation that follows is added where an electron leaves, and subtracted where one arrives. A level that takes several electrons at once is the mean of its steps. These levels weren't converged in the cell's size or checked against measurements, and a d or f level can depend strongly on the functional from which G₀W₀ starts.", "host's_gap_eV": 5.26, "levels": {"(+2/0)": {"r²SCAN's_level_as_percent_of_HSE06's_gap": 56, "G₀W₀'s_level_above_its_valence_band_eV": 2.91, "as_percent_of_its_gap": 55, "steps": [{"from_charge": 2, "to_charge": 1, "G₀W₀'s_level_with_the_atoms_held_eV": 4.57, "r²SCAN's_relaxation_energy_eV": 0.82, "change_in_a_larger_supercell_eV": 0.02}, {"from_charge": 0, "to_charge": 1, "G₀W₀'s_level_with_the_atoms_held_eV": 0.73, "r²SCAN's_relaxation_energy_eV": 1.28, "change_in_a_larger_supercell_eV": 0.03}]}, "(−5/−6)": {"r²SCAN's_level_as_percent_of_HSE06's_gap": 83, "G₀W₀'s_level_above_its_valence_band_eV": 4.36, "as_percent_of_its_gap": 83, "steps": [{"from_charge": -6, "to_charge": -5, "G₀W₀'s_level_with_the_atoms_held_eV": 3.64, "r²SCAN's_relaxation_energy_eV": 0.67, "change_in_a_larger_supercell_eV": 0.05}]}}}}, "HSE06": {"method": {"name": "HSE06 supercell at one k-point, with the atoms relaxed from where r²SCAN left them after a search in PBEsol, and from the structures that were supplied afterwards, and corrected for its size, with r²SCAN's changes of energy in a larger supercell of 160 atoms", "program": "Our DFT code, after the semilocal runs in VASP 6.6.1, with our own scripts for the search, the relaxations and the size correction", "known_error": "As it's run here, against 18 measured levels of s and p elements on a site (13 in Si or Ge), this method was 0.08 eV off on average, or 9% of the gap (36% at worst), and mostly too high, where guessing mid-gap is 32% off. That passed our mark. The tests of the method as it's run here weren't blind: the calculation, and our rules for which values count, were refined after results on those cases had been seen, though nothing was fitted to them."}, "values": {"host_band_gap_eV": 4.94, "stable_charges": [2, 0, -5, -6], "further_charges_may_be_stable": true, "transition_levels": [{"charges": "+2/0", "above_valence_band_eV": 2.7, "below_conduction_band_eV": 2.24}, {"charges": "0/-5", "above_valence_band_eV": 3.77, "below_conduction_band_eV": 1.18}, {"charges": "-5/-6", "above_valence_band_eV": 4.13, "below_conduction_band_eV": 0.81}]}}, "DD-RSH-CAM": {"method": {"name": "DD-RSH-CAM supercell at one k-point, with the atoms relaxed from where r²SCAN left them after a search in PBEsol, and from the structures that were supplied afterwards, and corrected for its size, with r²SCAN's changes of energy in a larger supercell of 160 atoms", "program": "Our DFT code, after the semilocal runs in VASP 6.6.1, with our own scripts for the search, the relaxations and the size correction", "known_error": "As it's run here, against 16 measured levels of s and p elements on a site (13 in Si or Ge), this method was 0.10 eV off on average, or 10% of the gap (42% at worst), and mostly too high, where guessing mid-gap is 31% off. That passed our mark. It gave no value for 2 more. The tests of the method as it's run here weren't blind: the calculation, and our rules for which values count, were refined after results on those cases had been seen, though nothing was fitted to them."}, "values": {"host_band_gap_eV": 6.22, "stable_charges": [2, 0, -5, -6], "further_charges_may_be_stable": true, "transition_levels": [{"charges": "+2/0", "above_valence_band_eV": 3.67, "below_conduction_band_eV": 2.55}, {"charges": "0/-5", "above_valence_band_eV": 4.68}, {"charges": "-5/-6", "above_valence_band_eV": 5.01, "below_conduction_band_eV": 1.2}]}}}, "formation_energy_from_the_elements_in_mid_gap": {"about": "The guest comes from its element at 0 K, and any atom that it replaces returns to its own, so no compound limits their chemical potentials. The Fermi level is in the middle of HSE06's gap, and each method has its own lowest charge there. The elements have r²SCAN's structures and magnetic orders in each method, but for weak moments and moves worth under 0.05 eV, and any change that r²SCAN found in a larger supercell is added in each. Unless it's noted otherwise, the r²SCAN and rev-vdW-DF2 values are VASP's, shifted by our DFT code's difference from it on single points in r²SCAN. The HSE06 value comes from the same code and supercells as its levels, with no dispersion forces. The rev-vdW-DF2 value comes from single points in VASP on r²SCAN's structures and spins, at each charge within 0.5 eV of the lowest in r²SCAN. HSE06's and rev-vdW-DF2's formation energies haven't been checked against measurements. HSE06's value rests on elemental La, and a hybrid is poorly suited to a metal with partly filled d bands.", "r²SCAN": {"program": "VASP, shifted towards our DFT code", "charge": 2, "energy_eV": 5.8}, "HSE06": {"program": "our DFT code", "charge": 2, "energy_eV": 5.86, "by_charge_with_fermi_level_at_valence_band_top_eV": {"+2": 0.92, "0": 6.32, "−5": 25.16, "−6": 29.3}}, "rev-vdW-DF2": {"program": "VASP, shifted towards our DFT code", "charge": 2, "energy_eV": 6.07}, "agreement": {"on_the_sign": "they agree", "spread_eV": 0.27, "spread_as_percent_of_the_mean_size": 5}}, "explaining_quantities": {"about": "These are for the first supercell, and the charges that came out stable, except those whose energy is only an estimate. Each functional relaxes from the last one's structure, and stops once it's predicted to gain under 8 meV more (16 in r²SCAN, after its first step), so distances may be a few hundredths of an Å off its own minimum, or still the last one's. One k-point can split bonds that should be equal, by as much as 6% for a soft centre in a narrow gap, and so a splitting of that size doesn't show a real distortion. A guest's move off its site may be false too. Orbitals are Kohn–Sham ones at the supercell's one k-point, which misses the band edges, and count from that functional's own valence-band top with no correction for the cell's charge, so they aren't transition levels. The nearest atoms needn't all be bonded.", "host_band_edges_on_r²SCAN's_structure_with_the_mean_potentials_aligned": {"r²SCAN": {"valence_band_top_eV": 0.0, "conduction_band_bottom_eV": 3.9}, "HSE06": {"valence_band_top_eV": -0.68, "conduction_band_bottom_eV": 4.25}}, "host_static_permittivity_in_r²SCAN_principal_values": [17.3, 17.3, 17.3], "r²SCAN": {"moments_and_shares": "within VASP's atomic spheres", "nearest_atoms_of_the_replaced_atom_Å": {"O": [2.45, 2.45, 2.45, 2.45, 2.45, 2.45]}, "by_charge": {"+2": {"nearest_atoms_Å": {"O": [2.05, 2.05, 2.05, 2.05, 2.05, 2.06]}, "guest_off_its_site_Å": 0.01, "largest_move_of_a_host_atom_Å": 0.44, "the_cell's_moment_μB": 0, "highest_filled_orbital": {"eV": -0.12, "percent_on_the_guest": 0}, "lowest_empty_orbital": {"eV": 3.45, "percent_on_the_guest": 22}}, "0": {"nearest_atoms_Å": {"O": [2.05, 2.06, 2.06, 2.88, 2.91, 2.98]}, "guest_off_its_site_Å": 0.32, "largest_move_of_a_host_atom_Å": 0.34, "the_cell's_moment_μB": 0, "highest_filled_orbital": {"eV": 0.66, "percent_on_the_guest": 24}, "lowest_empty_orbital": {"eV": 4.04, "percent_on_the_guest": 16}}, "-5": {"nearest_atoms_Å": {"La": [3.39, 3.41, 3.63, 3.66, 3.93, 3.96], "O": [3.52, 3.54, 3.55, 3.67, 3.67, 3.88]}, "guest_off_its_site_Å": 0.98, "largest_move_of_a_host_atom_Å": 2.44, "the_cell's_moment_μB": 1, "moment_on_the_guest_μB": 0.33, "highest_filled_orbital": {"eV": 1.46, "percent_on_the_guest": 57}, "lowest_empty_orbital": {"eV": 2.75, "percent_on_the_guest": 59}}, "-6": {"no_atom_moved_in_this_functional": true, "nearest_atoms_Å": {"La": [3.29, 3.36, 3.75, 3.82, 4.03], "O": [3.7, 3.72, 3.77, 3.79, 3.79, 3.93]}, "guest_off_its_site_Å": 0.94, "largest_move_of_a_host_atom_Å": 2.45, "the_cell's_moment_μB": 0, "highest_filled_orbital": {"eV": 2.34, "percent_on_the_guest": 58}, "lowest_empty_orbital": {"eV": 4.13, "percent_on_the_guest": 0}}}}, "HSE06": {"moments_and_shares": "Hirshfeld's and Voronoi's, in our DFT code", "nearest_atoms_of_the_replaced_atom_Å": {"O": [2.45, 2.45, 2.45, 2.45, 2.45, 2.45]}, "by_charge": {"+2": {"nearest_atoms_Å": {"O": [2.05, 2.05, 2.05, 2.05, 2.05, 2.05]}, "guest_off_its_site_Å": 0.0, "largest_move_of_a_host_atom_Å": 0.44, "the_cell's_moment_μB": 0, "highest_filled_orbital": {"eV": -0.12, "percent_on_the_guest": 0}, "lowest_empty_orbital": {"eV": 4.57, "percent_on_the_guest": 10}}, "0": {"nearest_atoms_Å": {"O": [2.02, 2.02, 2.03, 2.99, 3.0, 3.08]}, "guest_off_its_site_Å": 0.38, "largest_move_of_a_host_atom_Å": 0.4, "the_cell's_moment_μB": 0, "highest_filled_orbital": {"eV": 0.8, "percent_on_the_guest": 27}, "lowest_empty_orbital": {"eV": 5.12, "percent_on_the_guest": 13}}, "-5": {"nearest_atoms_Å": {"La": [3.37, 3.4, 3.65, 3.95, 3.98], "O": [3.55, 3.56, 3.58, 3.64, 3.65, 3.86]}, "guest_off_its_site_Å": 1.02, "largest_move_of_a_host_atom_Å": 2.45, "the_cell's_moment_μB": 1, "moment_on_the_guest_μB": 0.67, "highest_filled_orbital": {"eV": 1.83, "percent_on_the_guest": 63}, "lowest_empty_orbital": {"eV": 3.65, "percent_on_the_guest": 60}}, "-6": {"nearest_atoms_Å": {"La": [3.27, 3.34, 3.75, 3.83, 4.04], "O": [3.7, 3.72, 3.77, 3.77, 3.8, 3.91]}, "guest_off_its_site_Å": 0.95, "largest_move_of_a_host_atom_Å": 2.46, "the_cell's_moment_μB": 0, "highest_filled_orbital": {"eV": 2.77, "percent_on_the_guest": 62}, "lowest_empty_orbital": {"eV": 5.19, "percent_on_the_guest": 1}}}}, "DD-RSH-CAM": {"moments_and_shares": "Hirshfeld's and Voronoi's, in our DFT code", "nearest_atoms_of_the_replaced_atom_Å": {"O": [2.45, 2.45, 2.45, 2.45, 2.45, 2.45]}, "by_charge": {"+2": {"nearest_atoms_Å": {"O": [2.03, 2.03, 2.03, 2.03, 2.03, 2.03]}, "guest_off_its_site_Å": 0.0, "largest_move_of_a_host_atom_Å": 0.46, "the_cell's_moment_μB": 0, "highest_filled_orbital": {"eV": -0.12, "percent_on_the_guest": 0}, "lowest_empty_orbital": {"eV": 5.98, "percent_on_the_guest": 6}}, "0": {"nearest_atoms_Å": {"O": [1.98, 1.98, 1.99, 3.08, 3.09, 3.2]}, "guest_off_its_site_Å": 0.44, "largest_move_of_a_host_atom_Å": 0.45, "the_cell's_moment_μB": 0, "highest_filled_orbital": {"eV": 1.04, "percent_on_the_guest": 33}, "lowest_empty_orbital": {"eV": 6.44, "percent_on_the_guest": 10}}, "-5": {"nearest_atoms_Å": {"La": [3.39, 3.42, 3.65, 3.67, 3.95, 3.99], "O": [3.56, 3.56, 3.6, 3.67, 3.67, 3.87]}, "guest_off_its_site_Å": 1.0, "largest_move_of_a_host_atom_Å": 2.45, "the_cell's_moment_μB": 1, "moment_on_the_guest_μB": 0.68, "highest_filled_orbital": {"eV": 2.28, "percent_on_the_guest": 65}, "lowest_empty_orbital": {"eV": 4.95, "percent_on_the_guest": 61}}, "-6": {"nearest_atoms_Å": {"La": [3.27, 3.35, 3.66, 3.79, 3.83, 4.06], "O": [3.73, 3.74, 3.78, 3.79, 3.82, 3.9]}, "guest_off_its_site_Å": 0.95, "largest_move_of_a_host_atom_Å": 2.47, "the_cell's_moment_μB": 0, "highest_filled_orbital": {"eV": 3.23, "percent_on_the_guest": 64}, "lowest_empty_orbital": {"eV": 6.49, "percent_on_the_guest": 1}}}}}, "structure": {"host": {"relaxed_in": "r²SCAN", "relaxed_by": "our DFT code", "cell": {"a": 11.379}, "sites": [["La", "8a", 0, 0, 0], ["La", "24d", 0.2789, 0, 0.25], ["O", "48e", 0.102, 0.1393, 0.6285]], "starting_structure": "a calculated one from the Materials Project"}, "defect_in_r²SCAN": {"supercell_vectors_Å": [[0.0, 0.0, -11.379], [0.0, 11.379, 0.0], [11.379, 0.0, 0.0]], "the_16_nearest_atoms_from_the_guest_by_charge_Å": {"+2": [["O", -1.36, -1.31, 0.81], ["O", -0.82, 1.36, 1.3], ["O", 1.31, -0.82, 1.35], ["O", -1.3, 0.82, -1.36], ["O", 0.82, -1.35, -1.31], ["O", 1.36, 1.3, -0.82], ["La", -2.45, -0.05, 2.8], ["La", 0.05, -2.81, 2.45], ["La", -2.81, 2.46, 0.04], ["La", 2.82, -2.46, -0.06], ["La", -0.04, 2.82, -2.46], ["La", 2.47, 0.04, -2.82], ["La", 0.07, 2.83, 3.15], ["La", 3.16, 0.06, 2.83], ["La", -2.83, -3.16, -0.07], ["La", -3.15, -0.06, -2.84]], "0": [["O", 1.14, -0.82, 1.5], ["O", 0.84, -1.38, -1.26], ["O", 1.26, 1.4, -0.82], ["O", -1.99, -1.48, 1.48], ["O", -1.85, 1.49, -1.68], ["O", -1.55, 1.88, 1.71], ["La", 2.3, 0.13, -2.74], ["La", 2.65, -2.42, 0.13], ["La", -0.3, -2.69, 2.63], ["La", -0.29, 3.0, -2.39], ["La", -3.07, 2.62, 0.12], ["La", -2.74, 0.16, 2.96], ["La", -0.29, -2.72, -3.04], ["La", 2.91, 0.16, 2.98], ["La", 2.58, 3.31, 0.19], ["O", 3.95, -1.06, -1.46]], "-5": [["La", 1.92, -2.78, -0.14], ["La", 1.75, 0.05, -2.93], ["O", -2.64, 1.39, -1.87], ["O", -2.51, 1.86, 1.65], ["O", -2.81, -1.65, 1.4], ["La", 2.13, -0.09, 2.94], ["La", 1.99, 3.08, -0.07], ["O", 2.96, 1.51, -1.57], ["O", 3.1, 1.48, 1.3], ["O", 3.17, -1.41, -1.74], ["La", -1.0, -2.79, 2.58], ["La", -1.06, 2.79, -2.6], ["O", 3.42, -1.65, 1.45], ["La", -0.99, 2.8, 3.05], ["O", 0.53, -1.55, 3.93], ["O", 0.51, 1.28, 4.08]], "-6": [["La", 1.96, -2.64, -0.12], ["La", 1.77, 0.17, -2.85], ["La", 2.15, 0.02, 2.91], ["O", -2.68, 1.62, -1.97], ["O", -2.95, -1.62, 1.57], ["La", 2.01, 3.16, -0.05], ["O", -2.59, 2.11, 1.76], ["O", 3.03, 1.65, -1.56], ["O", 3.17, 1.61, 1.33], ["La", -0.97, -2.65, 2.58], ["O", 3.26, -1.3, -1.77], ["La", -1.01, 2.91, -2.59], ["O", 3.52, -1.55, 1.47], ["O", 0.58, -1.43, 3.95], ["O", 0.59, -3.94, -1.56], ["O", 0.71, -4.01, 1.33]]}}}, "notes": {"on all the methods": ["Charges from +2 to −6 were calculated, in a supercell of 80 atoms whose images lie 11.4 Å apart. There, at one mean-value k-point, away from Γ, VASP relaxed 82 defect structures with PBEsol, and then, with r²SCAN, the best at each charge that the defect held. A relaxation stops, often at its first step in the second functional, once it is predicted to gain under 4 meV more in the first or 8 meV in the second (16 after its first step), and that gain is counted. One that runs out of steps may have up to 50 meV left. The size correction (after Kumagai and Oba) uses a static permittivity of 17.3. Of the structures in PBEsol, 40 began from random distortions on the reported site, at charges of +2, 0, −1 and −2. Where PBEsol left other forms near the best there, the lowest few were relaxed in r²SCAN too. Last, nine in PBEsol began from the best structure of a nearby charge. That stage found no clearly lower state that is counted. Since the first supercell's size can decide between close structures, two more of them, at a charge of 0, were relaxed in r²SCAN in a larger one too. No clearly lower state came of that. After all that, four more structures on the reported site were supplied, since other runs of ours suggested a lower state or a further stable charge. At −6 there was one that we had relaxed from the same defect's structure in a like crystal. At −3, −4 and −5 there were three that we had relaxed from the structure that was supplied at the next charge. Each was relaxed in r²SCAN in the first supercell and, if it was sound there, in the larger one, which decides. At −3, −4, −5 and −6 it gave the only state that the defect holds by itself in r²SCAN. This study's search in PBEsol hadn't reached −3, −4, −5 and −6. Any other site is compared with this one as it was before those finds. Each of two sites of La had its own search through the charges. The numbers here are for the site La1, on which the defect costs least in r²SCAN, to within 0.05 eV, at a charge of 0.", "The levels on the other site are only for information, and are from r²SCAN's energies in the first supercell, counted from HSE06's valence-band top. On La2 it costs 0.23 eV more in mid-gap, and has (+2/0) at 2.68 eV.", "Only the nearest neighbours are listed, so longer bonds may be left out.", "An element's sites are numbered in the order in which the structure lists them.", "Every value leaves out spin–orbit coupling, which in r²SCAN hardly changes the host's gap.", "The host was relaxed with its symmetry kept. On a coarser k-mesh that both codes took, VASP's gap with the supercell's PAW files differs from our DFT code's in HSE06 by +0.018 eV (+0.4%), and in DD-RSH-CAM by −0.001 eV (+0.0%).", "DD-RSH-CAM's share of exact exchange comes from the electronic permittivity in r²SCAN, and wasn't made self-consistent. Fitted to the screening in the random-phase approximation on r²SCAN's bands, its inverse range is 1.35 Å⁻¹.", "The search can still miss a lower structure. In 91 settled defects of a random sample, twelve further random starting structures at each charge that they held lowered the least energy at some Fermi level by over 0.1 eV in 11, in r²SCAN's first supercell. The median of those falls was 0.4 eV (17% of the gap), and the largest 1.9 eV. Counting unstable charges too, 27 of 424 states fell by over 0.1 eV. This record's values include no such further random structures.", "To scale any error here, 0.1 eV is 2% of this crystal's gap in HSE06. The tests and other runs of ours that the methods' notes cite mostly used earlier builds of the programs."], "on r²SCAN": ["Aligned by the mean electrostatic potential, HSE06's valence-band top lies 0.67 eV below r²SCAN's, and its conduction-band bottom 0.35 eV above r²SCAN's, whose gap is 3.90 eV with the supercell's settings. Unless it is said below, a deep level stays put while those edges move, so its depth changes by that edge's shift.", "With r²SCAN, VASP also relaxed the states that are stable or nearly so in a larger supercell, of 160 atoms whose images lie 16.1 Å apart, and corrected them likewise. That changed their energies by −0.03 eV at +2, −0.01 eV at +1, +0.02 eV at 0, 0.00 eV at −1, −0.04 eV at −2, −0.01 eV at −3, +0.07 eV at −4, +0.05 eV at −5 and +0.10 eV at −6. The results include those changes, while the structures and the relaxation that follows a capture are the first cell's. Any other charge takes the change of the nearest one that was repeated. Counting from the valence-band top, the first cell alone gave (+2/0) at 2.72 eV; (0/−5) at 3.69 eV; (−5/−6) at 4.05 eV.", "The level (+2/0) takes more than one electron at once (negative U), and there the charge +1 lies 0.70 eV higher. The level (0/−5) takes more than one electron at once (negative U), and there the charge −1 lies 0.50 eV higher, −2 lies 0.39 eV higher, −3 lies 0.64 eV higher and −4 lies 0.08 eV higher.", "At a charge of +2, it has 6 O at 2.05 Å, where La had 6 O at 2.45 Å. At a charge of 0, it has 3 O at 2.05 Å, where La had 6 O at 2.45 Å (of which 3 O are now 2.88 to 2.98 Å away), and lies 0.3 Å off the site. At a charge of −5, with one unpaired electron and 67% of the atoms' spin on one Sb, it has 6 La at 3.39 to 3.96 Å and 7 O at 3.52 to 4.07 Å, where La had 6 O at 2.45 Å and 2 La at 3.80 Å (of which 2 O are now 4.26 to 4.38 Å away), and lies 1.0 Å off the site, and 3 O atoms have moved 2.4 Å away from the defect's site. At a charge of −6, it has 5 La at 3.29 to 3.82 Å and 6 O at 3.70 to 3.93 Å, where La had 6 O at 2.45 Å and 1 La at 3.80 Å (of which 2 O are now 4.24 to 4.28 Å away), and lies 0.9 Å off the site, and 3 O atoms have moved 2.4 to 2.5 Å away from the defect's site.", "At a charge of −4 it or the atoms near it can rearrange, but the best such structure that was found misses being stable by 0.08 eV where it comes nearest: it has 1 O at 2.13 Å, where La had 6 O at 2.45 Å (of which 5 O are now 3.44 to 4.89 Å away), and lies 1.0 Å off the site, and 3 O atoms have moved 2.3 to 2.4 Å away from the defect's site.", "At a charge of −5 the defect can capture a hole from the valence-band top, which frees 3.61 eV. The atoms then move, by 8.4 amu^½ Å in mass-weighted distance, and give 1.47 eV to phonons, so the emission peaks at 2.14 eV. Of that relaxation, 0.34 eV is the correction for the cell's size, mostly for the ions' polarisation beyond it. The motion and its forces are only those within the cell. By the forces that set off that motion, the phonons' mean energy is 21 meV, and so the Huang–Rhys factor is 71. That makes the band 0.41 eV wide at half its height in the cold, and 0.67 eV at 300 K. The two states' parabolas cross 0.78 eV up, which is the classical barrier to capture without light. Any error in HSE06's gap passes into these energies. This capture is at the level (−4/−5), 3.61 eV above the valence-band top and 1.31 eV below the conduction-band bottom. That isn't among the levels above, since the state at a charge of −4 misses being stable by 0.08 eV where it comes nearest. In that state, it has 1 O at 2.13 Å, where La had 6 O at 2.45 Å (of which 5 O are now 3.44 to 4.89 Å away), and lies 1.0 Å off the site, and 3 O atoms have moved 2.3 to 2.4 Å away from the defect's site. Stiff modes rule the phonons' mean energy, so the Huang–Rhys factor is a lower bound. The hole is taken from its band's edge, though by this method it first traps itself in this crystal, by 0.36 eV, which would lower the zero-phonon line by as much. In our tests of an earlier version of this method in GaN, emission peaks were 0.15 to 0.9 eV too low, or 4 to 26% of its gap.", "Much of the conduction-band bottom lies on La, whose 4f levels r²SCAN misplaces, so the defect's levels are less sure than usual. At a charge of −6 the correction for the cell's size is 3.2 eV. It takes the charge as a point, and hasn't been tested here at so high a charge, so what rests on that state is less sure than usual. The study stops at a charge of −6, though the defect may have room for more electrons. So a level may be missing, and the formation energy too high where the Fermi level is high.", "O₂ is taken as no richer than at 1000 K and 1 bar, and all else is at 0 K. With the Fermi level less than 2.01 eV above the valence-band top, or less than 0.94 eV below the conduction-band bottom, its energy is below zero, so it would form until it had pushed the Fermi level back.", "The size correction reaches 3.2 eV in the first supercell, so the energy at a charge of −5 and −6 is less sure. HSE06 often makes so wide a gap too narrow, by a few tenths of an eV or, in the widest, by over 2 eV, so levels may lie further from one edge or both than is given, and one just inside the true gap may be missed. The edges' error also passes into the formation energies of charged states, and of those with a shallow or localised carrier.", "The chemical potentials rest on energies at 0 K in r²SCAN, by our DFT code, of the elements, the host and any competing phases, each relaxed within its symmetry and searched for lower magnetic states in small cells. Those phases were picked from lists of known and predicted crystals by earlier calculations and learned potentials' estimates, so one may have been missed. Unmeasured cells that seem to be only the host with a little of the guest weren't counted."], "on HSE06": ["Our DFT code then relaxed the perfect cell and nine of the defect's structures in HSE06, on the same lattice. The perfect cell's atoms moved by up to 0.01 Å, which gained 0.01 eV, and the defect's structures were given the same moves beforehand. The valence-band top and the gap of 4.94 eV are HSE06's by our DFT code for the crystal's own cell, whose atoms were relaxed likewise, but on a k-mesh and with its symmetry kept. That widened the gap by 0.02 eV.", "At each structure's end our DFT code searched for a lower electronic state, with the net spin free. The atoms were held in that search, so it can miss a state that is lower only once they have moved. For the states that count it found none more than 0.03 eV lower.", "Last, this hybrid relaxed the defect straight from each supplied structure. At −3, −4, −5 and −6 that gave the state that counts, whose gain on relaxing is from there.", "With r²SCAN, VASP also relaxed the states that are stable or nearly so in a larger supercell, of 160 atoms whose images lie 16.1 Å apart, and corrected them likewise. That changed their energies by −0.03 eV at +2, −0.01 eV at +1, +0.02 eV at 0, 0.00 eV at −1, −0.04 eV at −2, −0.01 eV at −3, +0.07 eV at −4, +0.05 eV at −5 and +0.10 eV at −6. HSE06 wasn't run in that cell, and its energies at those charges are given the same changes. Any other charge takes the change of the nearest one that was repeated.", "As the Fermi level rises through the gap, the defect's charge goes from +2 to 0, then −5, then −6. (+2/0) lies 2.70 eV above the valence-band top and 2.24 eV below the conduction-band bottom. It takes more than one electron at once (negative U), and there the charge +1 lies 0.87 eV higher. (0/−5) lies 3.77 eV above the valence-band top and 1.18 eV below the conduction-band bottom. It takes more than one electron at once (negative U), and there the charge −1 lies 0.53 eV higher, −2 lies 0.34 eV higher, −3 lies 0.73 eV higher and −4 lies 0.15 eV higher. (−5/−6) lies 4.13 eV above the valence-band top and 0.81 eV below the conduction-band bottom.", "Counting from the valence-band top, the study from r²SCAN's energies, in HSE06's gap of 4.92 eV on r²SCAN's structure, has (+2/0) at 2.74 eV; (0/−5) at 3.69 eV; (−5/−6) at 4.10 eV.", "At a charge of +2, it has 6 O at 2.05 Å, where La had 6 O at 2.45 Å. At a charge of 0, it has 3 O at 2.02 Å, where La had 6 O at 2.45 Å (of which 3 O are now 2.99 to 3.08 Å away), and lies 0.4 Å off the site. At a charge of −5, with one unpaired electron and 67% of the atoms' spin on one Sb, it has 6 La at 3.37 to 3.98 Å and 7 O at 3.55 to 4.04 Å, where La had 6 O at 2.45 Å and 2 La at 3.79 Å (of which 2 O are now 4.26 to 4.38 Å away), and lies 1.0 Å off the site, and 3 O atoms have moved 2.4 Å away from the defect's site. At a charge of −6, it has 5 La at 3.27 to 3.83 Å and 6 O at 3.70 to 3.91 Å, where La had 6 O at 2.45 Å and 1 La at 3.79 Å (of which 2 O are now 4.24 to 4.27 Å away), and lies 1.0 Å off the site, and 3 O atoms have moved 2.4 to 2.5 Å away from the defect's site.", "At a charge of −4 it can rearrange, but the best such structure that was found misses being stable by 0.15 eV where it comes nearest: it has 1 O at 2.12 Å, where La had 6 O at 2.45 Å (of which 5 O are now 3.46 to 4.94 Å away), and lies 1.0 Å off the site, and 3 O atoms have moved 2.3 to 2.4 Å away from the defect's site.", "The defect's own relaxation in HSE06 gained 0.02 eV at +2, 0.01 eV at +1, 0.04 eV at 0, 0.03 eV at −1, 0.02 eV at −2, 0.03 eV at −3, 0.02 eV at −4, 0.02 eV at −5 and 0.02 eV at −6.", "The following capture's numbers are only for information, and aren't settled, since one of its two states isn't counted as stable. Of that relaxation, 0.31 eV is the correction for the cell's size, mostly for the ions' polarisation beyond it. The motion and its forces are only those within the cell. By the forces that set off that motion, the phonons' mean energy is 23 meV, and so the Huang–Rhys factor is 66. That makes the band 0.45 eV wide at half its height in the cold, and 0.69 eV at 300 K. The two states' parabolas cross 0.71 eV up, which is the classical barrier to capture without light. Any error in HSE06's gap passes into these energies. That isn't among the levels above, since the state at a charge of −4 misses being stable by 0.15 eV where it comes nearest. In that state, it has 1 O at 2.12 Å, where La had 6 O at 2.45 Å (of which 5 O are now 3.46 to 4.94 Å away), and lies 1.0 Å off the site, and 3 O atoms have moved 2.3 to 2.4 Å away from the defect's site.", "Much of the conduction-band bottom lies on La, whose 4f levels r²SCAN misplaces, so the defect's levels are less sure than usual. At a charge of −6 the correction for the cell's size is 3.5 eV. It takes the charge as a point, and hasn't been tested here at so high a charge, so what rests on that state is less sure than usual. The study stops at a charge of −6, though the defect may have room for more electrons. So a level may be missing where the Fermi level is high.", "HSE06 often makes so wide a gap too narrow, by a few tenths of an eV or, in the widest, by over 2 eV, so levels may lie further from one edge or both than is given, and one just inside the true gap may be missed."], "on DD-RSH-CAM": ["Our DFT code then relaxed the perfect cell and nine of the defect's structures in DD-RSH-CAM, on the same lattice. The perfect cell's atoms moved by up to 0.01 Å, which gained 0.02 eV, and the defect's structures were given the same moves beforehand. The valence-band top and the gap of 6.22 eV are DD-RSH-CAM's by our DFT code for the crystal's own cell, whose atoms were relaxed likewise, but on a k-mesh and with its symmetry kept. That widened the gap by 0.03 eV. DD-RSH-CAM's share of exact exchange falls from 100% at short range to 25% at long range, which is the inverse of the crystal's electronic permittivity, and is half way between at 0.4 Å.", "At each structure's end our DFT code searched for a lower electronic state, with the net spin free. The atoms were held in that search, so it can miss a state that is lower only once they have moved. For the states that count it found none more than 0.03 eV lower.", "Last, this hybrid relaxed the defect straight from each supplied structure. At −3, −4, −5 and −6 that gave the state that counts, whose gain on relaxing is from there.", "With r²SCAN, VASP also relaxed the states that are stable or nearly so in a larger supercell, of 160 atoms whose images lie 16.1 Å apart, and corrected them likewise. That changed their energies by −0.03 eV at +2, −0.01 eV at +1, +0.02 eV at 0, 0.00 eV at −1, −0.04 eV at −2, −0.01 eV at −3, +0.07 eV at −4, +0.05 eV at −5 and +0.10 eV at −6. DD-RSH-CAM wasn't run in that cell, and its energies at those charges are given the same changes. Any other charge takes the change of the nearest one that was repeated.", "As the Fermi level rises through the gap, the defect's charge goes from +2 to 0, then −5, then −6. (+2/0) lies 3.67 eV above the valence-band top and 2.55 eV below the conduction-band bottom. It takes more than one electron at once (negative U), and there the charge −1 lies 0.58 eV higher, −2 lies 0.52 eV higher, −3 lies 0.75 eV higher and −4 lies 0.16 eV higher. (−5/−6) lies 5.01 eV above the valence-band top and 1.20 eV below the conduction-band bottom.", "Counting from the valence-band top, the study from r²SCAN's energies, in HSE06's gap of 4.9 eV, has (+2/0) at 2.74 eV; (0/−5) at 3.69 eV; (−5/−6) at 4.10 eV. That puts (+2/0) 2.18 eV, (0/−5) 1.23 eV and (−5/−6) 0.82 eV below HSE06's conduction-band bottom.", "At a charge of +2, it has 6 O at 2.03 Å, where La had 6 O at 2.45 Å. At a charge of 0, it has 3 O at 1.98 Å, where La had 6 O at 2.45 Å (of which 3 O are now 3.08 to 3.20 Å away), and lies 0.4 Å off the site. At a charge of −5, with one unpaired electron and 68% of the atoms' spin on one Sb, it has 6 La at 3.39 to 3.99 Å and 7 O at 3.56 to 4.05 Å, where La had 6 O at 2.45 Å and 2 La at 3.79 Å (of which 2 O are now 4.26 to 4.38 Å away), and lies 1.0 Å off the site, and 3 O atoms have moved 2.4 to 2.5 Å away from the defect's site. At a charge of −6, it has 5 La at 3.27 to 3.83 Å and 6 O at 3.73 to 3.90 Å, where La had 6 O at 2.45 Å and 1 La at 3.79 Å (of which 2 O are now 4.26 Å away), and lies 0.9 Å off the site, and 3 O atoms have moved 2.4 to 2.5 Å away from the defect's site.", "At a charge of −4 it can rearrange, but the best such structure that was found misses being stable by 0.16 eV where it comes nearest: it has 1 O at 2.09 Å, where La had 6 O at 2.45 Å (of which 5 O are now 3.47 to 4.96 Å away), and lies 1.0 Å off the site, and 3 O atoms have moved 2.4 to 2.5 Å away from the defect's site.", "The defect's own relaxation in DD-RSH-CAM gained 0.07 eV at +2, 0.21 eV at +1, 0.13 eV at 0, 0.09 eV at −1, 0.03 eV at −2, 0.09 eV at −3, 0.08 eV at −4, 0.06 eV at −5 and 0.06 eV at −6.", "The following capture's numbers are only for information, and aren't settled, since one of its two states isn't counted as stable. Of that relaxation, 0.31 eV is the correction for the cell's size, mostly for the ions' polarisation beyond it. The motion and its forces are only those within the cell. By the forces that set off that motion, the phonons' mean energy is 23 meV, and so the Huang–Rhys factor is 72. That makes the band 0.47 eV wide at half its height in the cold, and 0.72 eV at 300 K. The two states' parabolas cross 1.2 eV up, which is the classical barrier to capture without light. Any error in DD-RSH-CAM's gap passes into these energies. That isn't among the levels above, since the state at a charge of −4 misses being stable by 0.16 eV where it comes nearest. In that state, it has 1 O at 2.09 Å, where La had 6 O at 2.45 Å (of which 5 O are now 3.47 to 4.96 Å away), and lies 1.0 Å off the site, and 3 O atoms have moved 2.4 to 2.5 Å away from the defect's site.", "Much of the conduction-band bottom lies on La, whose 4f levels r²SCAN misplaces, so the defect's levels are less sure than usual. At a charge of −6 the correction for the cell's size is 3.7 eV. It takes the charge as a point, and hasn't been tested here at so high a charge, so what rests on that state is less sure than usual. The study stops at a charge of −6, though the defect may have room for more electrons. So a level may be missing where the Fermi level is high.", "In our tests on oxides of Zn, Cd or main-group metals, DD-RSH-CAM's gap was usually wider than the measured one, in nine of them by 0.7 eV on average. So this gap may be too wide, and levels may lie nearer one edge or both than is given."]}, "run_times": ["HSE06 single point, with a search for lower states, in our DFT code, 2 runs (80 atoms): 13 to 20 s each on one H100.", "HSE06 relaxation, with a search for lower states, in our DFT code, 5 runs (80 atoms): 20 to 34 s each on one H100.", "HSE06 band edges of the host in our DFT code (40 atoms): 65 s on 16 vCPUs (Intel Xeon).", "HSE06 relaxation of the host's own cell in our DFT code (40 atoms): 213 s on 8 vCPUs (Intel Xeon).", "HSE06 band edges of the host in our DFT code (40 atoms): 107 s on 8 vCPUs (AMD EPYC).", "HSE06 relaxation, with a search for lower states, in our DFT code, 5 runs (80 atoms): 713 to 2,466 s each on 8 vCPUs (AMD EPYC, Intel Xeon).", "DD-RSH-CAM single point, with a search for lower states, in our DFT code (80 atoms): 868 s on 8 vCPUs (AMD EPYC).", "DD-RSH-CAM relaxation, with a search for lower states, in our DFT code, 6 runs (80 atoms): 792 to 8,159 s each on 8 vCPUs (AMD EPYC, Intel Xeon).", "DD-RSH-CAM band edges of the host in our DFT code (40 atoms): 56 s on 16 vCPUs (AMD EPYC).", "DD-RSH-CAM relaxation of the host's own cell in our DFT code (40 atoms): 200 s on 8 vCPUs (AMD EPYC).", "DD-RSH-CAM band edges of the host in our DFT code (40 atoms): 292 s on 8 vCPUs (Intel Xeon).", "DD-RSH-CAM relaxation, with a search for lower states, in our DFT code, 4 runs (80 atoms): 33 to 54 s each on one H100.", "DD-RSH-CAM single point, with a search for lower states, in our DFT code (80 atoms): 17 s on one H100.", "HSE06 single point of a reference in our DFT code, 2 runs (2 to 4 atoms): 36 to 67 s each on 8 vCPUs (AMD EPYC).", "r²SCAN single point, with a search for lower states, in our DFT code, 5 runs (80 atoms): 76 to 311 s each on 8 vCPUs (AMD EPYC, Intel Xeon).", "r²SCAN single point of a reference in our DFT code, 2 runs (2 to 4 atoms): 5 s each on 8 vCPUs (AMD EPYC).", "G₀W₀ of the host in our DFT code (40 atoms): 53 s on 16 vCPUs (AMD EPYC).", "G₀W₀ of a doped supercell in our DFT code, 3 runs (80 atoms): 134 to 399 s each on 16 vCPUs (AMD EPYC, Intel Xeon)."]}